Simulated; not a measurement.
{"formula": "BaRhNbO6", "space_group": "C2", "property": "refractive index and optical absorption", "method": {"name": "r²SCAN by independent particles, moved to HSE06's gap, without excitons, local fields, phonons or spin–orbit coupling", "program": "dft", "known_error": "We have no test on magnets, and in our tests on 54 other crystals with direct gaps over 1.2 eV, it missed the refractive index measured below the gap by 3% on average."}, "notes": ["The onsets share the error of HSE06's gap. In our one test on a magnet of a 4d or 5d metal HSE06's gap was about 2 eV wider than the measured one, and in 44 magnetic insulators of 3d metals it missed by 0.7 eV on average.", "The remaining notes are on the crystal's structure and ground state.", "r²SCAN can choose the wrong magnetic order, or give one to a crystal that really has none."], "caution": "Some of these results are doubtful; see the notes after them.", "values": {"refractive_index_at_long_wavelengths": 2.32, "electronic_permittivity": 5.4, "refractive_index_at_589_nm": 2.39, "refractive_index_at_589_nm_by_polarisation": {"at 39° from c": 2.05, "at 14° from a": 2.31, "at 11° from b": 2.77}, "birefringence_at_long_wavelengths": 0.323, "birefringence_at_589_nm": 0.723, "abbe_number": null, "onset_of_direct_absorption_at_1_per_μm_eV": 1.92, "onset_above_band_gap_eV": 0.04, "onset_of_direct_absorption_at_10_per_μm_eV": 2.05, "direct_absorption_at_589_nm_per_μm": 8.3, "efficiency_of_an_ideal_solar_cell_0.5_μm_thick_by_direct_absorption_percent": 23.8}, "structure": {"cell": {"a": 12.403, "b": 9.027, "c": 5.328, "beta": 113.88}, "sites": [["Ba", "2a", 0, 0, 0], ["Ba", "2b", 0, 0.4251, 0.5], ["Rh", "4c", 0.2489, 0.2939, 0.2692], ["Nb", "4c", 0.2287, 0.6355, 0.2048], ["O", "4c", 0.1481, 0.4686, 0.2671], ["O", "4c", 0.1487, 0.2479, 0.8899], ["O", "4c", 0.1521, 0.6436, 0.8061], ["O", "4c", 0.1534, 0.7896, 0.3122], ["O", "4c", 0.154, 0.1698, 0.3922], ["O", "4c", 0.1611, 0.9494, 0.778]], "relaxed_in": "r²SCAN", "starting_structure": "a calculated one from the Alexandria database"}, "ground_state": {"method": "r²SCAN", "program": "dft", "energy_above_hull_meV_per_atom": 109, "magnetic_order": "antiferromagnetic", "kind_of_order_is_decided_in_this_method": false}, "notes_on_the_results": {"notes": ["Every transition is moved up by 1.30 eV, which makes the least direct gap 1.92 eV, as in HSE06. The band gap in HSE06 is 1.87 eV, and without phonons nothing is absorbed between the two.", "The transition across r²SCAN's least direct gap is weak: its Kane energy 2|p|²/m is 0.01 eV, as a mean over polarisations. No transition at that point up to 3.0 eV higher has a mean Kane energy of 1 eV.", "The polarisations' onsets lie close together: their spread, from where one reaches 1 per μm to where all do, is 0.01 eV.", "Up to 9 eV, the mean ε₂, smoothed by 0.1 eV, has peaks of 1.9 at 2.3 eV, 5.2 at 3.4 eV, 5.7 at 6.1 eV and 5.0 at 7.0 eV.", "Light of 589 nm lies above the direct gap, so the index there is the real part of a complex one, which we haven't tested and which can change fast with the wavelength. The mean index doesn't rise from 656 nm to 486, where it is 2.77 and 2.36, so it has no Abbe number.", "Sunlight (AM1.5G) offers 17.6 mA/cm² above the band gap of 1.87 eV, of which a film 500 nm thick on a mirror, with no reflection at its front, absorbs 16.4. With only the radiative loss of a perfect absorber with that gap, a film's efficiency would be 23.8%. That is as uncertain as the absorption near the edge.", "The shift exceeds the gap that it corrects, so the strength of the absorption near the edge is uncertain. Where that absorption is strong, the index is uncertain too, even at long wavelengths. In a magnet one shift for all transitions is crude, and those within an ion's own shell, which colour many such crystals, are missing.", "HSE06 can hold up moments and open a false gap in a compound of a 4d or 5d metal that is really a metal, as many ruthenates and molybdates are.", "The remaining notes are on the crystal's structure and ground state.", "The crystal's relaxation began in space group P312 with 9 atoms in the primitive cell, and didn't keep that symmetry.", "The pattern of the opposed spins is in doubt, since the order that was lowest in rougher runs seems to lack a change of structure by which the ground state gained.", "Against the structure on which the magnetic orders were first compared, the lowest one's relaxation strains the crystal by up to 1.6% and shifts atoms by up to 0.34 Å.", "Without a U, the gap in r²SCAN of a compound with moments on an open d shell can be several times too narrow.", "The ground state leaves out spin–orbit coupling, which is strong on Rh, and can change or remove the moments, and with them the order and any gap."]}, "run_times": {"this_property": ["HSE06 single point with band energies (36 atoms, 18 k-points, bands at 8 k-points, spin-polarised): 2.0 min on 32 vCPUs (AMD EPYC).", "r²SCAN single point with independent-particle optics (36 atoms, 192 k-points, 326 bands, k·p interpolation between the k-points, spin-polarised): 14 min on 16 vCPUs (AMD EPYC).", "r²SCAN single point with independent-particle optics (36 atoms, 192 k-points, 1 k-point for the optics, 107 empty bands, spin-polarised): 8.1 min on 16 vCPUs (AMD EPYC).", "Together these used 6.9 vCPU-hours."]}}